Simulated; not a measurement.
{"formula": "BaSc2O4", "space_group": "Fd-3m", "property": "orbital make-up of the electronic states", "method": {"name": "r²SCAN, with Löwdin's projections of the states", "program": "our DFT code", "known_error": "In our tests on 61 crystals, our DFT code and VASP agreed within 0.05 eV on a centre and 1 point on a share nine times in ten, but another choice of orbitals often changes a share by 10 to 60% of itself, and typically moves a centre by 0.1 eV, or by 0.3 for an early metal's d and 0.7 for a metal's p."}, "notes": ["Our DFT code projects the states on free atoms' orbitals, made orthogonal by Löwdin's method, and our own script averages over energy, so counts and shares are approximate.", "A shell's centre is the mean energy of the middle 80% of its filled states, over all its element's atoms, and its marks are the means around their 10% and 90% points. Its count includes its share of the bonds, so a formally empty shell has one too.", "What a shell has below the lowest energy that is counted, as in the 2s bands of N, O and F, is left out, so its count can be short.", "Energies are from the valence-band top, and states are counted down to −12 eV, or −17 for Ba 5p. A shell may have gaps between its marks, so its centre is a mean and needn't be a level. Weight in a distant band can pull a mark far out, and the centre too.", "The shares of the highest filled and the lowest empty state are means over any states that are degenerate with them. Those within 0.3 eV can differ, since a flatter band nearby can outweigh that state.", "The rest of the states lies in shells that aren't named, such as most elements' outer s, or in no orbital, as between the atoms. Most metals' empty p shells aren't projected on, so their neighbours' counts and shares take in part of that weight.", "The empty d shell of Ba is projected on for the shares, and not for the counts.", "The d shells of Ba and Sc are wide enough to take in part of the neighbours' states, so their weight in the filled states can be too high.", "These states are calculated without spin–orbit coupling, which would split Ba 5p.", "The remaining notes are on the crystal's structure and ground state.", "The gap in r²SCAN is typically 20 to 30% too narrow, by our tests."], "caution": "The crystal's structure or ground state is in some doubt; see the notes after the results.", "structure": {"origin_choice": 2, "cell": {"a": 9.443}, "sites": [["Ba", "8a", 0.125, 0.125, 0.125], ["Sc", "16d", 0.5, 0.5, 0.5], ["O", "32e", 0.2736, 0.2736, 0.2736]], "relaxed_in": "r²SCAN", "starting_structure": "a guess, made by putting other elements into a known structure and scaling its cell"}, "values": {"filled_shells": {"Ba 5p": {"electrons_per_atom": 5.8, "centre_eV": -10.11, "lower_mark_eV": -10.3, "upper_mark_eV": -7.8}, "Sc 3d": {"electrons_per_atom": 1.2, "centre_eV": -2.31, "lower_mark_eV": -3.1, "upper_mark_eV": -1.1}, "O 2p": {"electrons_per_atom": 5.1, "centre_eV": -1.8, "lower_mark_eV": -3.0, "upper_mark_eV": -0.4}}, "shares_within_0.3_eV_of_the_valence_band_top_percent": {"O 2p": 90, "Ba 5d": 4, "Sc 3d": 2, "the rest": 5}, "shares_within_0.3_eV_of_the_conduction_band_bottom_percent": {"Sc 3d": 88, "Ba 5d": 8, "O 2p": 3, "the rest": 1}, "shares_of_the_highest_filled_state_percent": {"O 2p": 92, "Ba 5d": 2, "Sc 3d": 1, "the rest": 5}, "shares_of_the_lowest_empty_state_percent": {"Sc 3d": 89, "Ba 5d": 9, "O 2p": 1}}, "ground_state": {"method": "r²SCAN", "program": "our DFT code", "energy_above_hull_meV_per_atom": 116, "magnetic_order": "none"}, "notes_on_the_results": {"notes": ["The highest energy at which Ba 5p holds most of the states is −9.85 eV, and the next band begins 6.25 eV above that.", "The remaining notes are on the crystal's structure and ground state.", "The crystal lies 116 meV per atom above another structure of this formula, a measured one (COD 1001251) in space group C2/c."]}, "run_times": {"this_property": ["Our DFT code, r²SCAN single point with density of states, 2 runs (14 atoms, 5×5×5 k-mesh, 10×10×10 k-mesh for the density of states): 7 s each on 16 vCPUs (AMD EPYC).", "Of these, the runs added for the analysis of the shells (methods run: r²SCAN) used 1.9 vCPU-minutes.", "Of these, the runs added for the analysis of the band edges (methods run: r²SCAN) used 1.9 vCPU-minutes.", "A calculation may also rest on runs that weren't added for it."]}}